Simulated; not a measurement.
{"formula": "PbMoO4", "space_group": "I4_1/a", "property": "a first look at the mean thermal expansion and, from orthorhombic up, each axis's", "method": {"name": "quasi-harmonic phonons in a learned potential, starting from the crystal as relaxed in r²SCAN", "program": "the learned potential PET-OMAD", "settings": {"potential": "PET-OMAD"}, "run_in": "PET-OMAD", "by_quantity": ["bulk modulus: PET-OMAD, Reuss's bound at 300 K, on a structure that the potential relaxed and DFT didn't", "Grüneisen parameter: PET-OMAD, quasi-harmonic to first order, on a structure that the potential relaxed and DFT didn't, at 300 K", "heat capacity: PET-OMAD, quasi-harmonic to first order, at constant pressure, on a structure that the potential relaxed and DFT didn't, at 300 K", "linear thermal expansion: PET-OMAD, quasi-harmonic to first order, on a structure that the potential relaxed and DFT didn't, at 300 K; a mean over directions"], "in_general": "The potential, not DFT, relaxes the crystal, whose phonons are calculated with it pulled and pushed. Grüneisen's relation gives the expansion, at the volume of 0 K. A potential's phonons can change erratically with strain. Which axis expands most is often wrong. The potential gives the forces and stresses. Our own scripts relax the crystal and take its compliance and force constants by finite differences, phonopy interpolates those, and the scripts sum over the modes.", "caveats": ["In our test PET-OMAD ranked the axes rightly for only 11 of 22 crystals. It leaves out electrons, spins, defects, melting and other changes of phase, and any anharmonicity beyond the modes' shift with strain.", "This first-order formula was chosen here over the full quasi-harmonic one because it matched measured expansions better, and this crystal may have been among those compared."]}, "caution": "Some of these results are doubtful; see the notes after them.", "values": {"mean_linear_thermal_expansion_at_300_K_by_a_learned_potential_in_10⁻⁶/K": 17.5, "mean_linear_thermal_expansion_from_300_to_1000_K_by_a_learned_potential_in_10⁻⁶/K": null, "mean_Grüneisen_parameter_at_300_K_by_a_learned_potential": 1.59, "thermal_pressure_coefficient_at_300_K_by_a_learned_potential_in_MPa/K": 3.53, "Reuss_bulk_modulus_at_300_K_by_a_learned_potential_in_GPa": "63.8 (and 68.9 at 0 K without vibrations)", "heat_capacity_at_constant_pressure_at_300_K_by_a_learned_potential_in_J/(K·mol_of_atoms)": 20.3, "thermal_expansion_along_a_at_300_K_by_a_learned_potential_in_10⁻⁶/K": 13.9, "thermal_expansion_along_b_at_300_K_by_a_learned_potential_in_10⁻⁶/K": 13.9, "thermal_expansion_along_c_at_300_K_by_a_learned_potential_in_10⁻⁶/K": 24.7}, "structure": {"origin_choice": 2, "cell": {"a": 5.455, "c": 12.067}, "sites": [["Pb", "4a", 0, 0.25, 0.125], ["Mo", "4b", 0, 0.25, 0.625], ["O", "16f", 0.1385, 0.0165, 0.7063]], "relaxed_in": "r²SCAN", "starting_structure": "a measured one from the Crystallography Open Database"}, "notes_on_the_results": {"notes": ["Thermal expansion, quasi-harmonic to first order, in the learned potential PET-OMAD, which learned PBEsol. The potential itself relaxed the crystal, to 14.73 Å³ per atom, and every value here is for that structure, which DFT didn't relax. The phonons are on a dense mesh, with the crystal pulled and pushed a little. The axes are those of its cell in I4_1/a, with a = 5.43 and c = 12.00 Å. The values along them are very unsure: the length of our pulls alone can part two equivalent directions by 10 × 10⁻⁶/K, as it did when hcp Zr was treated as orthorhombic. In our test PET-OMAD ranked the axes rightly for only 11 of 22 crystals. It leaves out electrons, spins, defects, melting and other changes of phase, and any anharmonicity beyond the modes' shift with strain.", "At 300 K the mean linear coefficient is 17.5 × 10⁻⁶/K: 13.9 across c and 24.7 along c. The mean coefficient is 14.1 at 100 K, 16.6 at 200 K, 17.9 at 400 K, 18.1 at 500 K and 18.3 at 700 K. By 1000 K its length along an axis has changed by over 1.7%, beyond which this first-order theory isn't trusted. At face value, and if the crystal stays solid, it gives an average of 18.2 from 300 to 1000 K, which isn't counted as a result. The modes and the stiffness are kept as at 0 K, so a real crystal's coefficient usually rises further when hot.", "At 300 K the coefficient is the mean Grüneisen parameter, 1.59, times the heat capacity, 2.23 J/(K cm³), over three times the bulk modulus, 67.3 GPa by Reuss's bound, all at the volume that zero-point motion gives at 0 K. The first two multiply to the thermal pressure coefficient, by which the pressure rises at fixed volume: 3.53 MPa/K.", "The lowest third of the modes, at 75 cm⁻¹ on average and with 49% of their kinetic energy on Pb, have a Grüneisen parameter of 2.83, and add 12.9 × 10⁻⁶/K to the mean coefficient. For the middle third (228 cm⁻¹, 91% on O) those are 0.86 and 3.6, and for the highest (636 cm⁻¹, 87% on O) 0.44 and 1.0.", "If the cell were held, the thermal pressure would grow by 3.54 across c and 3.51 along c, in MPa/K. The compliances that turn that into strain, at the volume of 0 K, are S₁₁ + S₁₂ = 8.79, S₁₃ = −4.91 and S₃₃ = 16.9 per TPa.", "Zero-point motion changes the static crystal's volume by +0.56%, and warming to 300 K by a further +1.24%. That takes the bulk modulus from the static crystal's 68.9 GPa to 63.8. The heat capacity at 300 K is 19.9 J/(K·mol of atoms) at constant volume, and 20.3 at constant pressure."], "on_the_method": {"caveats": ["The phonons are on a dense mesh, with the crystal pulled and pushed a little. The axes are those of its cell in I4_1/a, with a = 5.43 and c = 12.00 Å. The values along them are very unsure: the length of our pulls alone can part two equivalent directions by 10 × 10⁻⁶/K, as it did when hcp Zr was treated as orthorhombic."]}}, "run_times": {"this_calculation": ["The learned potential PET-OMAD, relaxation (12 atoms): 8 s on 4 vCPUs (AMD EPYC).", "The learned potential PET-OMAD, relaxation, and quasi-harmonic phonons in supercells (12-atom unit cell): 80 s on 4 vCPUs (AMD EPYC).", "Together these used 5.9 vCPU-minutes."]}}